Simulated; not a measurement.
{"series": "The ions of Hf(SMe2)X4, in the gas", "what_changes": "the ligand X", "about": "These values are gathered from the members' own records, and the series may have further members that aren't given here. A pair of members is compared in the methods that have both. The methods disagree on it if two put it in opposite orders, each by more than any stated margin, and it's otherwise too close to tell if one is within that margin. Signs are counted likewise. A percentage is null where the mean size is within the margin. Agreement between methods doesn't show that they're right.", "quantities": [{"quantity": "the vertical ionisation energy, in eV", "methods_and_checks": ["Single points in PySCF, in a triple-zeta basis with diffuse functions (quadruple zeta for CCSD(T)), on ωB97X-D3(BJ) structures, with a shared spin–orbit shift and, unless the value is vertical, zero-point energy. A member may never have been made. The check that follows covers only the members that are marked as within it. On 24 measured vertical ionisation energies of transition metals' compounds (d⁰ and d¹⁰ halides and oxides, metallocenes and two carbonyls), ωB97M-V is off by a mean of 0.22 eV (2.3%), which passes the limit of 5% that was set beforehand, as do its trends."], "members": [{"member": "HfF4(SMe2) (X = F)", "ωB97M-V": 10.32, "PBE0-D3(BJ)": 10.15, "r²SCAN-D4": 9.95, "B2GP-PLYP-D3(BJ)": 10.3}, {"member": "HfCl4(SMe2) (X = Cl)", "ωB97M-V": 10.06, "PBE0-D3(BJ)": 9.75, "r²SCAN-D4": 9.52, "B2GP-PLYP-D3(BJ)": 10.01}, {"member": "Hf(OMe)4(SMe2) (X = OMe, methoxo)", "ωB97M-V": 8.97, "PBE0-D3(BJ)": 8.43, "r²SCAN-D4": 7.99, "B2GP-PLYP-D3(BJ)": 8.94}], "agreement": {"margin": 0.05, "all methods": {"on_each_member's_sign": {"agree": 3, "disagree": 0}, "on_each_pair's_order": {"agree": 3, "disagree": 0}}, "PBE0-D3(BJ) against ωB97M-V": {"on_each_member's_sign": {"agree": 3, "disagree": 0}, "on_each_pair's_order": {"agree": 3, "disagree": 0}, "mean_difference": -0.34, "mean_absolute_difference_as_percent_of_the_mean_size": 3.5, "mean_absolute_difference_in_changes_between_members_as_percent_of_their_mean_size": 27.4}, "r²SCAN-D4 against ωB97M-V": {"on_each_member's_sign": {"agree": 3, "disagree": 0}, "on_each_pair's_order": {"agree": 3, "disagree": 0}, "mean_difference": -0.63, "mean_absolute_difference_as_percent_of_the_mean_size": 6.4, "mean_absolute_difference_in_changes_between_members_as_percent_of_their_mean_size": 45.2}, "B2GP-PLYP-D3(BJ) against ωB97M-V": {"on_each_member's_sign": {"agree": 3, "disagree": 0}, "on_each_pair's_order": {"agree": 3, "disagree": 0}, "mean_difference": -0.0333, "mean_absolute_difference_as_percent_of_the_mean_size": 0.3, "mean_absolute_difference_in_changes_between_members_as_percent_of_their_mean_size": 2.2}}}, {"quantity": "the adiabatic ionisation energy, in eV", "methods_and_checks": ["Single points in PySCF, in a triple-zeta basis with diffuse functions (quadruple zeta for CCSD(T)), on ωB97X-D3(BJ) structures, with a shared spin–orbit shift and, unless the value is vertical, zero-point energy. A member may never have been made. Each ion has the lowest form that any start reached. Other isomers weren't searched for, and may lie lower. The check that follows covers only the members that are marked as within it. On 23 measured adiabatic ionisation energies of transition metals' compounds (small oxides, carbonyls, Cp compounds and three monofluorides), ωB97M-V is off by a mean of 0.22 eV (2.9%), which passes the limit of 5% that was set beforehand, as do its trends."], "members": [{"note": "HfF4(SMe2)⁺ has 1 stretched or broken Hf–S bond (4.64 Å). Without the long bond, its pieces are HfF4 (Hirshfeld charge +0.08) and C2H6S (Hirshfeld charge +0.92). So this value isn't comparable with an intact ion's.", "ωB97M-V": 9.07, "PBE0-D3(BJ)": 8.92, "r²SCAN-D4": 8.89, "B2GP-PLYP-D3(BJ)": 9.1}, {"ωB97M-V": 9.03, "PBE0-D3(BJ)": 8.86, "r²SCAN-D4": 8.76, "B2GP-PLYP-D3(BJ)": 9.06}, {"note": "Hf(OMe)4(SMe2)⁺ has 1 stretched or broken Hf–S bond (3.83 Å). Without the long bond, its pieces are C4H12HfO4 (Hirshfeld charge +0.33) and C2H6S (Hirshfeld charge +0.67). They share the spin, and are closest at O and S (2.35 Å). DFT tends to favour such a sharing of the charge falsely. So this value isn't comparable with an intact ion's.", "ωB97M-V": 7.91, "PBE0-D3(BJ)": 7.71, "r²SCAN-D4": 7.61, "B2GP-PLYP-D3(BJ)": 7.88}]}, {"quantity": "the adiabatic electron affinity, in eV", "methods_and_checks": ["Single points in PySCF, in a triple-zeta basis with diffuse functions (quadruple zeta for CCSD(T)), on ωB97X-D3(BJ) structures, with a shared spin–orbit shift and, unless the value is vertical, zero-point energy. A member may never have been made. Each ion has the lowest form that any start reached. Other isomers weren't searched for, and may lie lower. The check that follows covers only the members that are marked as within it. On 36 measured adiabatic electron affinities of transition metals' compounds (mostly oxides and carbonyls, with only two halides), ωB97M-V is off by a mean of 0.20 eV (9.8%), which passes the limit of 12% that was set beforehand, as do its trends."], "members": [{"member": "HfF4(SMe2) (X = F)", "note": "HfF4(SMe2)⁻ has 1 stretched or broken S–C bond (3.55 Å). Without the long bond, its pieces are CH3F4HfS (Hirshfeld charge -0.97) and CH3 (Hirshfeld charge -0.03). So this value isn't comparable with an intact ion's.", "ωB97M-V": 0.67, "PBE0-D3(BJ)": 0.63, "r²SCAN-D4": 0.82, "B2GP-PLYP-D3(BJ)": 0.72}, {"member": "HfCl4(SMe2) (X = Cl)", "note": "HfCl4(SMe2)⁻ has 1 stretched or broken C–S bond (3.17 Å). Without the long bond, its pieces are CH3Cl4HfS (Hirshfeld charge -0.99) and CH3 (Hirshfeld charge -0.01). So this value isn't comparable with an intact ion's. That form came from a start with a ligand already split, which anions with most other ligands didn't have.", "ωB97M-V": 1.01, "PBE0-D3(BJ)": 0.98, "r²SCAN-D4": 1.17, "B2GP-PLYP-D3(BJ)": 1.04}, {"member": "Hf(OMe)4(SMe2) (X = OMe, methoxo)", "note": "Hf(OMe)4(SMe2)⁻ has 1 stretched or broken C–S bond (3.29 Å). Without the long bond, its pieces are C5H15HfO4S (Hirshfeld charge -0.99) and CH3 (Hirshfeld charge -0.01). So this value isn't comparable with an intact ion's.", "ωB97M-V": 0.06, "PBE0-D3(BJ)": 0.04, "r²SCAN-D4": 0.28, "B2GP-PLYP-D3(BJ)": 0.04}], "agreement": {"margin": 0.05, "all methods": {"on_each_member's_sign": {"agree": 2, "disagree": 0, "too_close_to_tell": 1}, "on_each_pair's_order": {"agree": 3, "disagree": 0}}, "PBE0-D3(BJ) against ωB97M-V": {"on_each_member's_sign": {"agree": 2, "disagree": 0, "too_close_to_tell": 1}, "on_each_pair's_order": {"agree": 3, "disagree": 0}, "mean_difference": -0.03, "mean_absolute_difference_as_percent_of_the_mean_size": 5.2, "mean_absolute_difference_in_changes_between_members_as_percent_of_their_mean_size": 2.1}, "r²SCAN-D4 against ωB97M-V": {"on_each_member's_sign": {"agree": 3, "disagree": 0}, "on_each_pair's_order": {"agree": 3, "disagree": 0}, "mean_difference": 0.177, "mean_absolute_difference_as_percent_of_the_mean_size": 30.5, "mean_absolute_difference_in_changes_between_members_as_percent_of_their_mean_size": 7.4}, "B2GP-PLYP-D3(BJ) against ωB97M-V": {"on_each_member's_sign": {"agree": 2, "disagree": 0, "too_close_to_tell": 1}, "on_each_pair's_order": {"agree": 3, "disagree": 0}, "mean_difference": 0.02, "mean_absolute_difference_as_percent_of_the_mean_size": 5.7, "mean_absolute_difference_in_changes_between_members_as_percent_of_their_mean_size": 7.4}}}, {"quantity": "the peak of the total cross section for ionisation by electrons, in Å²", "methods_and_checks": ["The binary-encounter-Bethe (BEB) model, on PySCF's Hartree–Fock orbitals with its threshold moved to DFT's ionisation energy, or on G₀W₀'s levels from ωB97X-D3(BJ). Both have core potentials beyond Ne. On 1 measured peak cross section of a transition metal's compound, BEB on Hartree–Fock's levels is off by 0.30 Å² (2.0%), but that is too few to judge."], "members": [{"member": "HfF4(SMe2) (X = F)", "BEB on Hartree–Fock's levels": 14.9, "BEB on G₀W₀'s levels": 17.5}, {"member": "HfCl4(SMe2) (X = Cl)", "BEB on Hartree–Fock's levels": 24.2, "BEB on G₀W₀'s levels": 27.7}, {"member": "Hf(OMe)4(SMe2) (X = OMe, methoxo)", "BEB on Hartree–Fock's levels": 30.2, "BEB on G₀W₀'s levels": 35.2}], "agreement": {"BEB on G₀W₀'s levels against BEB on Hartree–Fock's levels": {"on_each_member's_sign": {"agree": 3, "disagree": 0}, "on_each_pair's_order": {"agree": 3, "disagree": 0}, "mean_difference": 3.7, "mean_absolute_difference_as_percent_of_the_mean_size": 16.0, "mean_absolute_difference_in_changes_between_members_as_percent_of_their_mean_size": 15.7}}}, {"quantity": "the mean static electronic polarisability, in Å³", "methods_and_checks": ["ωB97M-V without its VV10 term, in PySCF, with all electrons in x2c-TZVPPall and diffuse functions. The polarisability is the electronic part alone, from the dipole in small static fields. The check that follows covers only the members that are marked as within it. On 16 measured polarisabilities (of hydrides, halides, three metallocenes and OsO4), ωB97M-V is off by a mean of 0.31 Å³ (3.6%), which passes the limit of 6% that was set beforehand, as do its trends."], "members": [{"member": "HfF4(SMe2) (X = F)", "ωB97M-V": 12.2}, {"member": "HfCl4(SMe2) (X = Cl)", "ωB97M-V": 21.1}, {"member": "Hf(OMe)4(SMe2) (X = OMe, methoxo)", "ωB97M-V": 23.5}]}]}